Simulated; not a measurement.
{"formula": "CrFe4Rh5", "space_group": "P4/mmm", "property": "plasma frequency and Fermi velocity", "method": {"name": "r²SCAN", "program": "The DFT code and BoltzTraP2 26.3.1", "known_error": "In our tests on 28 metals, its plasma frequencies missed the measured ones by 13% in the median and were mostly too high, most of all in the magnets Fe and FeSn, at 1.7 and 2.6 times the measured."}, "notes": ["BoltzTraP2 interpolated the bands from 952 irreducible k-points. The sums over the Fermi surface are at 300 K, without spin–orbit coupling. The plasma frequency is Drude's, unscreened. All electrons are taken to have one mean free path λ, which isn't calculated. Correlations that make electrons heavier are left out.", "These are the figures of the magnetic order that is given, and can change much with that order.", "The remaining notes are on the crystal's structure and ground state.", "r²SCAN puts the magnetic metals Cr, Fe and Co too low in energy beside many of their compounds, so one that has been made can seem unstable, most of all where that element is among its competing phases.", "r²SCAN can give a metal moments that are too large, or that the real one lacks, and can choose the wrong order."], "caution": "The crystal's structure or ground state is in some doubt; see the notes after the results.", "structure": {"cell": {"a": 2.991, "c": 15.102}, "sites": [["Cr", "1a", 0, 0, 0], ["Fe", "2g", 0, 0, 0.2008], ["Fe", "2g", 0, 0, 0.4005], ["Rh", "1d", 0.5, 0.5, 0.5], ["Rh", "2h", 0.5, 0.5, 0.1037], ["Rh", "2h", 0.5, 0.5, 0.3016]], "relaxed_in": "r²SCAN", "starting_structure": "a calculated one from the Alexandria database"}, "values": {"plasma_frequency_eV": 3.67, "rms_fermi_velocity_1e5_m_per_s": 3.24, "resistivity_times_mean_free_path_1e-16_ohm_m2": 15.0, "lowest_plasma_frequency_eV": 3.07, "highest_plasma_frequency_eV": 3.94, "resistivity_times_mean_free_path_along_best_axis_1e-16_ohm_m2": 12.2, "resistivity_times_mean_free_path_along_worst_axis_1e-16_ohm_m2": 27.8, "spin_polarisation_of_current_percent": 41}, "ground_state": {"method": "r²SCAN", "program": "dft", "energy_above_hull_meV_per_atom": 28, "magnetic_order": "ferromagnetic"}, "notes_on_the_results": {"notes": ["The plasma frequency is 3.94 eV in the ab plane and 3.07 along c, with a root mean square of 3.67.", "The resistivity times λ is 12.2 × 10⁻¹⁶ Ω m² in the ab plane and 27.8 along c, with a harmonic mean of 15.0.", "The mean plasma frequency is 3.09 eV for the majority spin and 1.99 eV for the minority spin, which add in squares. In these sums the two spins have 0.20 and 0.47 states per eV and atom, with root-mean-square velocities of 5.01 and 2.09 × 10⁵ m/s. With one relaxation time, the current's spin polarisation is 41%, in favour of the majority spin.", "The remaining notes are on the crystal's structure and ground state.", "The ground state leaves out spin–orbit coupling, which is strong on Rh, and can change or remove the moments, and with them the order and any gap."]}, "run_times": {"this_property": ["r²SCAN single point with band energies, 10 runs (10 atoms, 676 k-points, spin-polarised): from 17 s (bands at 70 k-points) to 46 s (bands at 320 k-points) on 16 vCPUs, summing to 4.8 min.", "BoltzTraP2, band interpolation and Boltzmann transport, 4 runs (10 atoms, 22 bands): from 14 s (70 irreducible k-points) to 20 s (952 irreducible k-points) on 4 vCPUs (Intel Xeon), summing to 66 s.", "Together these used 82 vCPU-minutes."]}}